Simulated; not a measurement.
{"formula": "Sr3PdIn2", "space_group": "Pnma", "property": "orbital make-up of the electronic states", "method": {"name": "r²SCAN, with Löwdin's projections of the states", "program": "our DFT code", "known_error": "In our tests on 61 crystals, our DFT code and VASP agreed within 0.05 eV on a centre and 1 point on a share nine times in ten, but another choice of orbitals often changes a share by 10 to 60% of itself, and typically moves a centre by 0.1 eV, or by 0.3 for an early metal's d and 0.7 for a metal's p."}, "notes": ["Our DFT code projects the states on free atoms' orbitals, made orthogonal by Löwdin's method, and our own script averages over energy, so counts and shares are approximate.", "A shell's centre is the mean energy of the middle 80% of its filled states, over all its element's atoms, and its marks are the means around their 10% and 90% points. Its count includes its share of the bonds, so a formally empty shell has one too.", "Energies are from the Fermi level, and states are counted down to −12 eV, or −17 for In 5s and In 5p. A shell may have gaps between its marks, so its centre is a mean and needn't be a level. Weight in a distant band can pull a mark far out, and the centre too.", "Densities of states are of both spins, and are converged to about 5%, except beside narrow peaks and in dips. Those at the Fermi level are averaged over about 0.1 eV, so beside a steep edge they take in its tail.", "The rest of the states lies in shells that aren't named, such as most elements' outer s, or in no orbital, as between the atoms. Most metals' empty p shells aren't projected on, so their neighbours' counts and shares take in part of that weight.", "The empty d shell of Sr is projected on for the shares, and not for the counts.", "The d shell of Sr is wide enough to take in part of the neighbours' states, so its weight at the Fermi level can be too high.", "These states are calculated without spin–orbit coupling, which would split In 5p."], "structure": {"cell": {"a": 13.302, "b": 4.657, "c": 13.166}, "sites": [["Sr", "4c", 0.0533, 0.25, 0.1197], ["Sr", "4c", 0.2198, 0.25, 0.7992], ["Sr", "4c", 0.3911, 0.25, 0.053], ["Pd", "4c", 0.12, 0.25, 0.3712], ["In", "4c", 0.2926, 0.25, 0.4975], ["In", "4c", 0.4733, 0.25, 0.804]], "relaxed_in": "r²SCAN", "starting_structure": "a calculated one from the Alexandria database"}, "values": {"filled_shells": {"Pd 4d": {"electrons_per_atom": 9.5, "centre_eV": -2.84, "lower_mark_eV": -3.2, "upper_mark_eV": -2.2}, "In 5s": {"electrons_per_atom": 1.6, "centre_eV": -5.29, "lower_mark_eV": -6.2, "upper_mark_eV": -2.0}, "In 5p": {"electrons_per_atom": 2.9, "centre_eV": -1.23, "lower_mark_eV": -3.0, "upper_mark_eV": -0.2}}, "states_at_the_fermi_level_per_eV_per_atom": 0.76, "mean_states_per_eV_per_atom_in_ranges_from_the_fermi_level": {"−1.5 to 0 eV": 0.61, "−0.3 to 0 eV": 0.84, "0 to 0.3 eV": 0.73, "0 to 1.5 eV": 0.71}, "shares_at_the_fermi_level_percent": {"In 5p": 53, "Sr 4d": 35, "Pd 4d": 5, "In 5s": 1, "the rest": 7}, "states_at_the_fermi_level_per_eV_per_atom_of_its_element": {"Sr 4d": 0.52, "Pd 4d": 0.22, "In 5s": 0.024, "In 5p": 1.2}}, "ground_state": {"method": "r²SCAN", "program": "our DFT code", "energy_above_hull_meV_per_atom": 50, "magnetic_order": "none"}, "notes_on_the_results": {"notes": ["Within 1.5 eV of the Fermi level the density of states, per eV and atom and averaged over about 0.1 eV, is highest (0.91) at +0.45 eV. Within 1.5 eV of the Fermi level it is lowest (0.38) at −1.30 eV."]}, "run_times": {"this_property": ["Our DFT code, r²SCAN single point with density of states, 2 runs (24 atoms, 72 k-points, 350-point k-mesh for the density of states): 1.9 to 2.4 min each on 16 vCPUs (Intel Xeon).", "Of these, the runs added for the analysis of the shells (methods run: r²SCAN) used 31 vCPU-minutes.", "Of these, the runs added for the analysis of the Fermi level (methods run: r²SCAN) used 38 vCPU-minutes.", "A calculation may also rest on runs that weren't added for it."]}}